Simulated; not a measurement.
{"formula": "Pt7Ge2B2", "space_group": "Cmmm", "property": "Bader charges", "method": {"name": "r²SCAN, with Bader's analysis of the density", "program": "our DFT code", "known_error": "In our tests on over 100 crystals, our DFT code's and VASP's mean charges of an element differed by 0.01 e in the median, and by about 0.3 e at most, in perchlorates, where our DFT code's match a calculation with all the electrons."}, "notes": ["Sites are numbered by element in the order of the structure's list, and are given only where an element's atoms differ by 0.05 e or more.", "A Bader charge is not an oxidation state: in a salt it's usually smaller, and in an alloy it also counts how the atoms share the space.", "Our own script averages the atoms' charges, and gives any maximum of the density on a bond between two like atoms of a non-metal or metalloid to those atoms.", "Electrons between the atoms, as in an electride, count as an atom's unless the density has a maximum there.", "The values leave out spin–orbit coupling."], "structure": {"cell": {"a": 7.377, "b": 7.98, "c": 5.459}, "sites": [["Pt", "2a", 0, 0, 0], ["Pt", "4l", 0, 0.5, 0.2512], ["Pt", "8m", 0.25, 0.25, 0.2414], ["Ge", "4h", 0.1753, 0, 0.5], ["B", "4i", 0, 0.2867, 0]], "relaxed_in": "r²SCAN", "starting_structure": "a calculated one from the Alexandria database"}, "values": {"mean_charges_e": {"Pt": -0.31, "Ge": 0.69, "B": 0.4}, "charges_of_unlike_sites_e": {"Pt1": -0.18, "Pt2": -0.31, "Pt3": -0.34}, "mean_basin_volumes_Å3": {"Pt": 17.5, "Ge": 12.7, "B": 6.2}}, "ground_state": {"method": "r²SCAN", "program": "our DFT code", "energy_above_hull_meV_per_atom": 75, "magnetic_order": "none"}, "run_times": {"this_property": ["Our DFT code, r²SCAN single point with Bader charges (11 atoms, 600 k-points): 45 s on 4 vCPUs (AMD EPYC)."]}}